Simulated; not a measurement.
{"formula": "Cs4Zr3Se14", "space_group": "C2/c", "property": "effective masses", "method": {"name": "r²SCAN+rVV10 without spin–orbit coupling or phonons, as the bare bands' conductivity masses, averaged over each edge's carriers at 300 K", "program": "The DFT code and BoltzTraP2 26.3.1", "known_error": "In our tests against HSE06 with spin–orbit coupling, r²SCAN's mean masses were 8% off for the electrons of 12 semiconductors and 13% off for the holes of nine, which were mostly too light."}, "notes": ["A carrier's mass is the harmonic mean over directions.", "The distance to the next band is the least at one k-point, among the states within 0.1 eV of the edge.", "Coordinates of k are in the reciprocal axes of the conventional cell.", "The remaining notes are on the crystal's structure and ground state.", "The gap in r²SCAN+rVV10 is typically 20 to 30% too narrow, by our tests."], "structure": {"cell": {"a": 22.662, "b": 8.846, "c": 14.317, "beta": 110.75}, "sites": [["Cs", "8f", 0.0613, 0.2506, 0.1526], ["Cs", "8f", 0.2043, 0.3223, 0.61], ["Zr", "4e", 0, 0.744, 0.25], ["Zr", "8f", 0.1674, 0.2517, 0.9155], ["Se", "8f", 0.0414, 0.3353, 0.6007], ["Se", "8f", 0.0637, 0.9126, 0.4222], ["Se", "8f", 0.0807, 0.4821, 0.8704], ["Se", "8f", 0.1015, 0.1439, 0.7159], ["Se", "8f", 0.1464, 0.0537, 0.3951], ["Se", "8f", 0.1749, 0.483, 0.3352], ["Se", "8f", 0.2185, 0.2807, 0.1058]], "relaxed_in": "r²SCAN+rVV10", "starting_structure": "a measured one from the Crystallography Open Database"}, "values": {"electron_mass_mₑ": 1.5, "electron_masses_by_direction_mₑ": {"at 16° from the normal to the bc plane": 0.51, "at 16° from c": 17, "along b": 26}, "electron_density_of_states_mass_mₑ": 5.4, "effective_density_of_conduction_states_at_300_K_per_cm3": 3.1e+20, "conduction_bottom_at": "near k = (0.28, 0.33, −0.27)", "distance_to_the_next_conduction_band_eV": 0.08, "hole_mass_mₑ": 1.6, "hole_masses_by_direction_mₑ": {"at 18° from the normal to the bc plane": 0.66, "at 18° from c": 4.3, "along b": 6.0}, "hole_density_of_states_mass_mₑ": 1.9, "effective_density_of_valence_states_at_300_K_per_cm3": 6.7e+19, "valence_top_at": "Γ", "distance_to_the_next_valence_band_eV": 0.0}, "ground_state": {"method": "r²SCAN+rVV10", "program": "dft", "energy_above_hull_meV_per_atom": 0, "magnetic_order": "none"}, "notes_on_the_results": {"notes": ["The conduction band comes within 0.02 eV of its bottom at Γ too."]}, "run_times": {"this_property": ["r²SCAN+rVV10 single point with band energies, 7 runs (42 atoms, 9 k-points): from 13 s (bands at 1 k-point) to 12 min (bands at 320 k-points) on 16 vCPUs (Intel Xeon), summing to 32 min.", "BoltzTraP2, band interpolation and Boltzmann transport (42 atoms, 15 bands, 513 irreducible k-points): 14 s on 4 vCPUs (AMD EPYC).", "Together these used 8.7 vCPU-hours."]}}